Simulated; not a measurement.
{"material": "amorphous Hf₀.₅Mg₀.₅O₀.₉₁N₀.₃₉ on InGaAs₂", "family": "amorphous insulators on silicon, germanium and other cubic channels", "design": {"channel": "InGaAs2", "host": "Hf", "guest": "Mg", "share": 0.5, "nitrogen": 0.3}, "what": "band alignment of amorphous Hf₀.₅Mg₀.₅O₀.₉₁N₀.₃₉ and InGaAs₂(001), as the mean of 10 stacks", "method": "A stack is periodic, with two abrupt interfaces on InGaAs₂(001), and has no native oxide, interlayer, hydrogen or fixed charge. Both of the channel's faces end in Ga and In. The insulator has just enough extra anions to take the electrons of the faces' cut bonds. The channel is an unstrained, ordered cell of eight atoms, and not a random alloy. The insulator was melted and quenched between the faces by the learned potential PET-MAD, with every mass set to 25 u, under restraints that keep the channel whole, its back bonds free of anions, the anions apart and the film unpolarised. Then r²SCAN relaxed it for up to about eight steps at one k-point, with the channel's inner planes held, and lined up the two sides by the potentials at their atoms. The insulator's edges are medians over 6 cells of the glass alone, which PET-MAD quenched and r²SCAN relaxed. They are from PBE0 with 1/ε∞ of exact exchange, in one snapshot of PET-MAD's zero-point and 300 K vibrations. The channel's edges are HSE06's at r²SCAN's lattice, with the valence edge raised as spin–orbit coupling raises r²SCAN's. The code is our DFT code, but for the channel's lattice and spin–orbit shift and the glass's ε∞, which are VASP's. The optical permittivity is from r²SCAN in VASP.", "check_against_measurements": {"summary": "This method failed its check, against internal photoemission from one group on 12 channels and photoemission from seven groups on silicon. Between channels, a change in the insulator's conduction edge over the channel's valence edge was 0.68 eV off (root mean square), where 0.5 was allowed and predicting no change gives 0.70. A change of insulator was 0.69 eV off for electrons, against 0.64, and 0.87 for holes, against 0.92. Without silica, both were about twice as far off as predicting no change. Against internal photoemission, the conduction edges of insulators other than silica lay 0.5 eV too low on silicon, on average, and 0.5 eV too high on germanium. Barriers for holes were 0.7 eV too high on average, and Al₂O₃'s and HfO₂'s on silicon 0.9 to 2.3 eV too high. Nine of the alloy channels weren't compared, SiGe among them. The channel's gap, which the barrier for electrons subtracts, is unchecked, as are the density, the permittivity and the bonds.", "properties": {}}, "caveats": ["The potential feels no long-range field, and it sets where the ions near the interface end up, and so the interface's dipole. Melting eight pairs again in r²SCAN moved their mean barriers by up to 0.7 eV, and the standard errors leave that out.", "A stack has a gap if r²SCAN gives it over 0.3 eV at its one k-point. The others are averaged in, and the mean is unsound if they are the majority.", "By our own rule, a cell is partly crystallised if its cations' strongest Bragg peak is over half a perfect crystal's. Glassy ones have 0.15 to 0.4 of it, and some lie between.", "The hybrid's gaps of these glasses can miss those of real films by about 2 eV either way. Silica's is 9.9 eV against a measured 8.9 (Afanas'ev and Stesmans, 2000)."], "against_photoemission": "This very pair wasn't compared. In the check's HfO₂ on InGaAs₂, the insulator's conduction edge over the channel's valence edge is within 0.1 eV of one group's measured value, and the barrier for holes is 0.55 eV above what follows from that group's gap of the insulator. Nitrogen moves the valence edge, and this design may miss by another amount.", "percent_of_stacks_with_a_gap": 100.0, "channel_gap_ev": 0.52, "values": {"electron_barrier_ev": 2.397, "hole_barrier_ev": 1.441, "insulator_gap_ev": 4.358, "density_g_cm3": 6.97, "optical_permittivity": 4.348}, "standard_errors_of_sampling": {"electron_barrier_ev": 0.108, "hole_barrier_ev": 0.132, "insulator_gap_ev": 0.081, "density_g_cm3": 0.074, "optical_permittivity": 0.049}, "standard_deviation_between_stacks_ev": 0.322, "with_the_glass_edges_from": {"r2scan": {"electron_barrier_ev": 1.992, "hole_barrier_ev": 0.704}, "hse06": {"electron_barrier_ev": 2.207, "hole_barrier_ev": 1.27}, "dielectric_dependent_pbe0_at_rest": {"electron_barrier_ev": 2.497, "hole_barrier_ev": 1.537}}, "partly_crystallised_but_counted_with_the_rest": {"stacks": "0 of 10", "cells_of_the_glass": "0 of 6"}, "definitions": "The barrier for holes is the channel's valence edge less the insulator's, and that for electrons is the insulator's conduction edge less the channel's. By our own rule, the glass's valence edge passes over one filled level for every 20 anions, which in oxides usually puts it 0.2 to 0.7 eV under the highest, and with nitrogen can put it further. Its conduction edge passes over up to as many empty levels that are spread over fewer than ten atoms.", "run_times": ["r²SCAN and HSE06 on the channel's crystal in our DFT code (8 atoms): 279 s on 16 vCPUs (AMD EPYC).", "melt, quench and vibrations of the glass with PET-MAD, 6 runs (115 atoms): 2,309 to 3,335 s each on 4 vCPUs (AMD EPYC).", "r²SCAN relaxation of the glass in our DFT code, 6 runs (115 atoms): 183 to 632 s each on 16 vCPUs (AMD EPYC, Intel Xeon).", "levels of the glass in our DFT code, once with HSE06 and twice with dielectric-dependent PBE0, 6 runs (115 atoms): 439 to 1,338 s each on 16 vCPUs (AMD EPYC, Intel Xeon).", "melt and quench of the insulator on the channel with PET-MAD, 10 runs (255 atoms): 641 to 2,987 s each on 16 vCPUs (AMD EPYC, Intel Xeon).", "r²SCAN relaxation of the stack in our DFT code, 10 runs (255 atoms): 473 to 899 s each on 16 vCPUs (AMD EPYC, Intel Xeon)."]}